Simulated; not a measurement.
{"series": "Core levels after adsorption of SiPh(OMe)3 on hydroxylated amorphous oxides", "what_changes": "the oxide", "about": "These values are gathered from the members' own records, and the series may have further members that aren't given here. A pair of members is compared in the methods that have both. The methods disagree on it if two put it in opposite orders, each by more than any stated margin, and it's otherwise too close to tell if one is within that margin. Signs are counted likewise. A percentage is null where the mean size is within the margin. Agreement between methods doesn't show that they're right.", "quantities": [{"quantity": "Si 2p3/2 binding energy from the clean face's vacuum level, in eV", "methods_and_checks": ["Plane-wave PAW DFT in VASP 6.6.1, as the difference of total energies with and without a core hole, corrected on a surface for the hole's periodic images. Each functional takes the same structure, which r²SCAN+rVV10 in our DFT code relaxed, mostly from a learned potential's proposal. Each element's binding energies are tied to one measured line, so the functionals' agreement on their size shows little, and it's their changes between members that test them. The runs have a frozen core, and on our test molecules r²SCAN's 2p shifts of Al, Si, P and S were on average 6 to 7% larger than all-electron PySCF's, by up to 0.6 eV, and some metals' were off by as large a share or more. A small shift whose initial- and final-state parts nearly cancel can be off by a larger one. A member with unlike atoms of an element gives the sort that its note names. Unless the quantity names an element, that atom can be of another element from one member to the next, as the one that binds comes first. Outside metals each face has its own zero, its vacuum level, so a change of binding energy between faces includes that of their potentials, and spectra wouldn't show it as it stands. Members can differ in their site and coverage, and their own records have the known errors."], "members": [{"member": "amorphous Al₂O₃ with 7.2 OH per nm²", "note": "2p3/2 of Si in SiPh(OMe)3, bonded to 3 O and C; its sort is unchecked against measurements", "r²SCAN": 107.82, "HSE06": 107.89, "PBEsol": 107.66}, {"member": "amorphous SiO₂ with 4.1 OH per nm²", "note": "2p3/2 of Si in SiPh(OMe)3 (which has no bond to the surface), bonded to 3 O and C; its sort is unchecked against measurements", "r²SCAN": 107.52, "HSE06": 107.57, "PBEsol": 107.37}], "agreement": {"margin": 0.1, "all methods": {"on_each_member's_sign": {"agree": 2, "disagree": 0}, "on_each_pair's_order": {"agree": 1, "disagree": 0}}, "HSE06 against r²SCAN": {"on_each_member's_sign": {"agree": 2, "disagree": 0}, "on_each_pair's_order": {"agree": 1, "disagree": 0}, "mean_difference": 0.06, "mean_absolute_difference_as_percent_of_the_mean_size": 0.1, "mean_absolute_difference_in_changes_between_members_as_percent_of_their_mean_size": 6.7}, "PBEsol against r²SCAN": {"on_each_member's_sign": {"agree": 2, "disagree": 0}, "on_each_pair's_order": {"agree": 1, "disagree": 0}, "mean_difference": -0.155, "mean_absolute_difference_as_percent_of_the_mean_size": 0.1, "mean_absolute_difference_in_changes_between_members_as_percent_of_their_mean_size": 3.3}}}, {"quantity": "shift from free SiPh(OMe)3's Si bonded to 3 O and C, in eV", "methods_and_checks": ["Plane-wave PAW DFT in VASP 6.6.1, as the difference of total energies with and without a core hole, corrected on a surface for the hole's periodic images. Each functional takes the same structure, which r²SCAN+rVV10 in our DFT code relaxed, mostly from a learned potential's proposal. Each element's binding energies are tied to one measured line, so the functionals' agreement on their size shows little, and it's their changes between members that test them. The runs have a frozen core, and on our test molecules r²SCAN's 2p shifts of Al, Si, P and S were on average 6 to 7% larger than all-electron PySCF's, by up to 0.6 eV, and some metals' were off by as large a share or more. A small shift whose initial- and final-state parts nearly cancel can be off by a larger one. A member with unlike atoms of an element gives the sort that its note names. Unless the quantity names an element, that atom can be of another element from one member to the next, as the one that binds comes first. Outside metals each face has its own zero, its vacuum level, so a change of binding energy between faces includes that of their potentials, and spectra wouldn't show it as it stands. Members can differ in their site and coverage, and their own records have the known errors."], "members": [{"member": "amorphous Al₂O₃ with 7.2 OH per nm²", "note": "2p3/2 of Si in SiPh(OMe)3, bonded to 3 O and C; counted from free SiPh(OMe)3's Si bonded to 3 O and C; its sort is unchecked against measurements", "r²SCAN": 0.71, "HSE06": 0.72, "PBEsol": 0.64}, {"member": "amorphous SiO₂ with 4.1 OH per nm²", "note": "2p3/2 of Si in SiPh(OMe)3 (which has no bond to the surface), bonded to 3 O and C; counted from free SiPh(OMe)3's Si bonded to 3 O and C; its sort is unchecked against measurements", "r²SCAN": 0.4, "HSE06": 0.4, "PBEsol": 0.36}], "agreement": {"margin": 0.1, "all methods": {"on_each_member's_sign": {"agree": 2, "disagree": 0}, "on_each_pair's_order": {"agree": 1, "disagree": 0}}, "HSE06 against r²SCAN": {"on_each_member's_sign": {"agree": 2, "disagree": 0}, "on_each_pair's_order": {"agree": 1, "disagree": 0}, "mean_difference": 0.005, "mean_absolute_difference_as_percent_of_the_mean_size": 0.9, "mean_absolute_difference_in_changes_between_members_as_percent_of_their_mean_size": 3.2}, "PBEsol against r²SCAN": {"on_each_member's_sign": {"agree": 2, "disagree": 0}, "on_each_pair's_order": {"agree": 1, "disagree": 0}, "mean_difference": -0.055, "mean_absolute_difference_as_percent_of_the_mean_size": 9.9, "mean_absolute_difference_in_changes_between_members_as_percent_of_their_mean_size": 9.7}}}, {"quantity": "O 1s binding energy from the clean face's vacuum level, in eV", "methods_and_checks": ["Plane-wave PAW DFT in VASP 6.6.1, as the difference of total energies with and without a core hole, corrected on a surface for the hole's periodic images. Each functional takes the same structure, which r²SCAN+rVV10 in our DFT code relaxed, mostly from a learned potential's proposal. Each element's binding energies are tied to one measured line, so the functionals' agreement on their size shows little, and it's their changes between members that test them. The runs have a frozen core, and on our test molecules r²SCAN's 2p shifts of Al, Si, P and S were on average 6 to 7% larger than all-electron PySCF's, by up to 0.6 eV, and some metals' were off by as large a share or more. A small shift whose initial- and final-state parts nearly cancel can be off by a larger one. A member with unlike atoms of an element gives the sort that its note names. Unless the quantity names an element, that atom can be of another element from one member to the next, as the one that binds comes first. Outside metals each face has its own zero, its vacuum level, so a change of binding energy between faces includes that of their potentials, and spectra wouldn't show it as it stands. Members can differ in their site and coverage, and their own records have the known errors."], "members": [{"member": "amorphous Al₂O₃ with 7.2 OH per nm²", "note": "1s of O in SiPh(OMe)3, bonded to C and Si, and to Al of the surface; its sort is unchecked against measurements", "r²SCAN": 538.75, "HSE06": 538.73, "PBEsol": 538.77}, {"member": "amorphous SiO₂ with 4.1 OH per nm²", "note": "1s of O in SiPh(OMe)3 (which has no bond to the surface), bonded to C and Si; the mean of 1 at 538.00 and 2 at 538.22 in r²SCAN; its sort is unchecked against measurements", "r²SCAN": 538.15, "HSE06": 538.12, "PBEsol": 538.2}], "agreement": {"margin": 0.1, "all methods": {"on_each_member's_sign": {"agree": 2, "disagree": 0}, "on_each_pair's_order": {"agree": 1, "disagree": 0}}, "HSE06 against r²SCAN": {"on_each_member's_sign": {"agree": 2, "disagree": 0}, "on_each_pair's_order": {"agree": 1, "disagree": 0}, "mean_difference": -0.025, "mean_absolute_difference_as_percent_of_the_mean_size": 0.0, "mean_absolute_difference_in_changes_between_members_as_percent_of_their_mean_size": 1.7}, "PBEsol against r²SCAN": {"on_each_member's_sign": {"agree": 2, "disagree": 0}, "on_each_pair's_order": {"agree": 1, "disagree": 0}, "mean_difference": 0.035, "mean_absolute_difference_as_percent_of_the_mean_size": 0.0, "mean_absolute_difference_in_changes_between_members_as_percent_of_their_mean_size": 5.0}}}, {"quantity": "shift from free SiPh(OMe)3's O bonded to C and Si, in eV", "methods_and_checks": ["Plane-wave PAW DFT in VASP 6.6.1, as the difference of total energies with and without a core hole, corrected on a surface for the hole's periodic images. Each functional takes the same structure, which r²SCAN+rVV10 in our DFT code relaxed, mostly from a learned potential's proposal. Each element's binding energies are tied to one measured line, so the functionals' agreement on their size shows little, and it's their changes between members that test them. The runs have a frozen core, and on our test molecules r²SCAN's 2p shifts of Al, Si, P and S were on average 6 to 7% larger than all-electron PySCF's, by up to 0.6 eV, and some metals' were off by as large a share or more. A small shift whose initial- and final-state parts nearly cancel can be off by a larger one. A member with unlike atoms of an element gives the sort that its note names. Unless the quantity names an element, that atom can be of another element from one member to the next, as the one that binds comes first. Outside metals each face has its own zero, its vacuum level, so a change of binding energy between faces includes that of their potentials, and spectra wouldn't show it as it stands. Members can differ in their site and coverage, and their own records have the known errors."], "members": [{"member": "amorphous Al₂O₃ with 7.2 OH per nm²", "note": "1s of O in SiPh(OMe)3, bonded to C and Si, and to Al of the surface; counted from free SiPh(OMe)3's O bonded to C and Si (the one at 537.74 eV in r²SCAN, 1.42 and 1.63 Å from its heavy neighbours); its sort is unchecked against measurements", "r²SCAN": 1.01, "HSE06": 1.01, "PBEsol": 0.92}, {"member": "amorphous SiO₂ with 4.1 OH per nm²", "note": "1s of O in SiPh(OMe)3 (which has no bond to the surface), bonded to C and Si; the mean of 1 at 0.18 and 2 at 0.45 in r²SCAN; counted from free SiPh(OMe)3's O bonded to C and Si; its sort is unchecked against measurements", "r²SCAN": 0.36, "HSE06": 0.34, "PBEsol": 0.3}], "agreement": {"margin": 0.1, "all methods": {"on_each_member's_sign": {"agree": 2, "disagree": 0}, "on_each_pair's_order": {"agree": 1, "disagree": 0}}, "HSE06 against r²SCAN": {"on_each_member's_sign": {"agree": 2, "disagree": 0}, "on_each_pair's_order": {"agree": 1, "disagree": 0}, "mean_difference": -0.01, "mean_absolute_difference_as_percent_of_the_mean_size": 1.5, "mean_absolute_difference_in_changes_between_members_as_percent_of_their_mean_size": 3.1}, "PBEsol against r²SCAN": {"on_each_member's_sign": {"agree": 2, "disagree": 0}, "on_each_pair's_order": {"agree": 1, "disagree": 0}, "mean_difference": -0.075, "mean_absolute_difference_as_percent_of_the_mean_size": 10.9, "mean_absolute_difference_in_changes_between_members_as_percent_of_their_mean_size": 4.6}}}, {"quantity": "C 1s binding energy from the clean face's vacuum level, in eV", "methods_and_checks": ["Plane-wave PAW DFT in VASP 6.6.1, as the difference of total energies with and without a core hole, corrected on a surface for the hole's periodic images. Each functional takes the same structure, which r²SCAN+rVV10 in our DFT code relaxed, mostly from a learned potential's proposal. Each element's binding energies are tied to one measured line, so the functionals' agreement on their size shows little, and it's their changes between members that test them. The runs have a frozen core, and on our test molecules r²SCAN's 2p shifts of Al, Si, P and S were on average 6 to 7% larger than all-electron PySCF's, by up to 0.6 eV, and some metals' were off by as large a share or more. A small shift whose initial- and final-state parts nearly cancel can be off by a larger one. A member with unlike atoms of an element gives the sort that its note names. Unless the quantity names an element, that atom can be of another element from one member to the next, as the one that binds comes first. Outside metals each face has its own zero, its vacuum level, so a change of binding energy between faces includes that of their potentials, and spectra wouldn't show it as it stands. Members can differ in their site and coverage, and their own records have the known errors."], "members": [{"member": "amorphous Al₂O₃ with 7.2 OH per nm²", "note": "1s of C in SiPh(OMe)3, bonded to 3 H and O; the mean of 1 at 291.99 and 2 at 292.10 in r²SCAN; its sort is unchecked against measurements", "r²SCAN": 292.06, "HSE06": 292.1, "PBEsol": 291.95}, {"member": "amorphous SiO₂ with 4.1 OH per nm²", "note": "1s of C in SiPh(OMe)3 (which has no bond to the surface), bonded to 2 C and Si; its sort is unchecked against measurements", "r²SCAN": 289.42, "HSE06": 289.49, "PBEsol": 289.54}]}, {"quantity": "shift from free SiPh(OMe)3's C bonded to 3 H and O, in eV", "methods_and_checks": ["Plane-wave PAW DFT in VASP 6.6.1, as the difference of total energies with and without a core hole, corrected on a surface for the hole's periodic images. Each functional takes the same structure, which r²SCAN+rVV10 in our DFT code relaxed, mostly from a learned potential's proposal. Each element's binding energies are tied to one measured line, so the functionals' agreement on their size shows little, and it's their changes between members that test them. The runs have a frozen core, and on our test molecules r²SCAN's 2p shifts of Al, Si, P and S were on average 6 to 7% larger than all-electron PySCF's, by up to 0.6 eV, and some metals' were off by as large a share or more. A small shift whose initial- and final-state parts nearly cancel can be off by a larger one. A member with unlike atoms of an element gives the sort that its note names. Unless the quantity names an element, that atom can be of another element from one member to the next, as the one that binds comes first. Outside metals each face has its own zero, its vacuum level, so a change of binding energy between faces includes that of their potentials, and spectra wouldn't show it as it stands. Members can differ in their site and coverage, and their own records have the known errors."], "members": [{"member": "amorphous Al₂O₃ with 7.2 OH per nm²", "note": "1s of C in SiPh(OMe)3, bonded to 3 H and O; the mean of 1 at -0.19 and 2 at -0.01 in r²SCAN; counted from free SiPh(OMe)3's C bonded to 3 H and O (the one at 292.18 eV in r²SCAN, 1.42 Å from its heavy neighbour) and free SiPh(OMe)3's C bonded to 3 H and O; its sort is unchecked against measurements", "r²SCAN": -0.07, "HSE06": -0.05, "PBEsol": -0.14}, {"member": "amorphous SiO₂ with 4.1 OH per nm²", "note": "1s of C in SiPh(OMe)3 (which has no bond to the surface), bonded to 3 H and O; counted from free SiPh(OMe)3's C bonded to 3 H and O; its sort is unchecked against measurements", "r²SCAN": 0.06, "HSE06": 0.08, "PBEsol": 0.02}], "agreement": {"margin": 0.1, "all methods": {"on_each_member's_sign": {"agree": 0, "disagree": 0, "too_close_to_tell": 2}, "on_each_pair's_order": {"agree": 1, "disagree": 0}}, "HSE06 against r²SCAN": {"on_each_member's_sign": {"agree": 0, "disagree": 0, "too_close_to_tell": 2}, "on_each_pair's_order": {"agree": 1, "disagree": 0}, "mean_difference": 0.02, "mean_absolute_difference_as_percent_of_the_mean_size": null, "mean_absolute_difference_in_changes_between_members_as_percent_of_their_mean_size": 0.0}, "PBEsol against r²SCAN": {"on_each_member's_sign": {"agree": 0, "disagree": 0, "too_close_to_tell": 2}, "on_each_pair's_order": {"agree": 1, "disagree": 0}, "mean_difference": -0.055, "mean_absolute_difference_as_percent_of_the_mean_size": null, "mean_absolute_difference_in_changes_between_members_as_percent_of_their_mean_size": 23.1}}}, {"quantity": "shift from free SiPh(OMe)3's C bonded to 2 C and Si, in eV", "methods_and_checks": ["Plane-wave PAW DFT in VASP 6.6.1, as the difference of total energies with and without a core hole, corrected on a surface for the hole's periodic images. Each functional takes the same structure, which r²SCAN+rVV10 in our DFT code relaxed, mostly from a learned potential's proposal. Each element's binding energies are tied to one measured line, so the functionals' agreement on their size shows little, and it's their changes between members that test them. The runs have a frozen core, and on our test molecules r²SCAN's 2p shifts of Al, Si, P and S were on average 6 to 7% larger than all-electron PySCF's, by up to 0.6 eV, and some metals' were off by as large a share or more. A small shift whose initial- and final-state parts nearly cancel can be off by a larger one. A member with unlike atoms of an element gives the sort that its note names. Unless the quantity names an element, that atom can be of another element from one member to the next, as the one that binds comes first. Outside metals each face has its own zero, its vacuum level, so a change of binding energy between faces includes that of their potentials, and spectra wouldn't show it as it stands. Members can differ in their site and coverage, and their own records have the known errors."], "members": [{"member": "amorphous Al₂O₃ with 7.2 OH per nm²", "note": "1s of C in SiPh(OMe)3, bonded to 2 C and Si; counted from free SiPh(OMe)3's C bonded to 2 C and Si; its sort is unchecked against measurements", "r²SCAN": 0.18, "HSE06": 0.19, "PBEsol": 0.13}, {"member": "amorphous SiO₂ with 4.1 OH per nm²", "note": "1s of C in SiPh(OMe)3 (which has no bond to the surface), bonded to 2 C and Si; counted from free SiPh(OMe)3's C bonded to 2 C and Si; its sort is unchecked against measurements", "r²SCAN": -0.18, "HSE06": -0.2, "PBEsol": -0.24}], "agreement": {"margin": 0.1, "all methods": {"on_each_member's_sign": {"agree": 2, "disagree": 0}, "on_each_pair's_order": {"agree": 1, "disagree": 0}}, "HSE06 against r²SCAN": {"on_each_member's_sign": {"agree": 2, "disagree": 0}, "on_each_pair's_order": {"agree": 1, "disagree": 0}, "mean_difference": -0.005, "mean_absolute_difference_as_percent_of_the_mean_size": 8.3, "mean_absolute_difference_in_changes_between_members_as_percent_of_their_mean_size": 8.3}, "PBEsol against r²SCAN": {"on_each_member's_sign": {"agree": 2, "disagree": 0}, "on_each_pair's_order": {"agree": 1, "disagree": 0}, "mean_difference": -0.055, "mean_absolute_difference_as_percent_of_the_mean_size": 30.6, "mean_absolute_difference_in_changes_between_members_as_percent_of_their_mean_size": 2.8}}}, {"quantity": "shift from free SiPh(OMe)3's C bonded to H and 2 C, in eV", "methods_and_checks": ["Plane-wave PAW DFT in VASP 6.6.1, as the difference of total energies with and without a core hole, corrected on a surface for the hole's periodic images. Each functional takes the same structure, which r²SCAN+rVV10 in our DFT code relaxed, mostly from a learned potential's proposal. Each element's binding energies are tied to one measured line, so the functionals' agreement on their size shows little, and it's their changes between members that test them. The runs have a frozen core, and on our test molecules r²SCAN's 2p shifts of Al, Si, P and S were on average 6 to 7% larger than all-electron PySCF's, by up to 0.6 eV, and some metals' were off by as large a share or more. A small shift whose initial- and final-state parts nearly cancel can be off by a larger one. A member with unlike atoms of an element gives the sort that its note names. Unless the quantity names an element, that atom can be of another element from one member to the next, as the one that binds comes first. Outside metals each face has its own zero, its vacuum level, so a change of binding energy between faces includes that of their potentials, and spectra wouldn't show it as it stands. Members can differ in their site and coverage, and their own records have the known errors."], "members": [{"member": "amorphous Al₂O₃ with 7.2 OH per nm²", "note": "1s of C in SiPh(OMe)3, bonded to H and 2 C; counted from free SiPh(OMe)3's C bonded to H and 2 C (the mean of 5 such atoms, at 290.14 eV in r²SCAN, which lie from 290.06 to 290.19); its sort is unchecked against measurements", "r²SCAN": 0.07, "HSE06": 0.07, "PBEsol": 0.03}, {"member": "amorphous SiO₂ with 4.1 OH per nm²", "note": "1s of C in SiPh(OMe)3 (which has no bond to the surface), bonded to H and 2 C; counted from free SiPh(OMe)3's C bonded to H and 2 C (the mean of 5 such atoms, at 290.14 eV in r²SCAN, which lie from 290.06 to 290.19); its sort is unchecked against measurements", "r²SCAN": -0.51, "HSE06": -0.54, "PBEsol": -0.58}], "agreement": {"margin": 0.1, "all methods": {"on_each_member's_sign": {"agree": 1, "disagree": 0, "too_close_to_tell": 1}, "on_each_pair's_order": {"agree": 1, "disagree": 0}}, "HSE06 against r²SCAN": {"on_each_member's_sign": {"agree": 1, "disagree": 0, "too_close_to_tell": 1}, "on_each_pair's_order": {"agree": 1, "disagree": 0}, "mean_difference": -0.015, "mean_absolute_difference_as_percent_of_the_mean_size": 5.2, "mean_absolute_difference_in_changes_between_members_as_percent_of_their_mean_size": 5.2}, "PBEsol against r²SCAN": {"on_each_member's_sign": {"agree": 1, "disagree": 0, "too_close_to_tell": 1}, "on_each_pair's_order": {"agree": 1, "disagree": 0}, "mean_difference": -0.055, "mean_absolute_difference_as_percent_of_the_mean_size": 19.0, "mean_absolute_difference_in_changes_between_members_as_percent_of_their_mean_size": 5.2}}}]}